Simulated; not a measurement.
{"formula": "CsLaCdSe3", "space_group": "Cmcm", "property": "effective masses", "method": {"name": "r²SCAN+rVV10 without spin–orbit coupling or phonons, as the bare bands' conductivity masses, averaged over each edge's carriers at 300 K", "program": "The DFT code and BoltzTraP2 26.3.1", "known_error": "In our tests against HSE06 with spin–orbit coupling, r²SCAN's mean masses were 8% off for the electrons of 12 semiconductors and 13% off for the holes of nine, which were mostly too light."}, "notes": ["A carrier's mass is the harmonic mean over directions.", "The distance to the next band is the least at one k-point, among the states within 0.1 eV of the edge.", "The remaining notes are on the crystal's structure and ground state.", "The gap in r²SCAN+rVV10 is typically 20 to 30% too narrow, by our tests."], "values": {"electron_mass_mₑ": 0.31, "electron_masses_by_direction_mₑ": {"along a": 0.25, "along c": 0.29, "along b": 0.45}, "electron_density_of_states_mass_mₑ": 0.31, "effective_density_of_conduction_states_at_300_K_per_cm3": 4.2e+18, "conduction_bottom_at": "Γ", "distance_to_the_next_conduction_band_eV": 0.42, "hole_mass_mₑ": 2.0, "hole_masses_by_direction_mₑ": {"along a": 1.1, "along b": 2.3, "along c": 7.1}, "hole_density_of_states_mass_mₑ": 2.9, "effective_density_of_valence_states_at_300_K_per_cm3": 1.3e+20, "valence_top_at": "Γ", "distance_to_the_next_valence_band_eV": 0.0}, "structure": {"cell": {"a": 4.434, "b": 15.673, "c": 11.533}, "sites": [["Cs", "4c", 0, 0.2575, 0.25], ["La", "4a", 0, 0, 0], ["Cd", "4c", 0, 0.5407, 0.25], ["Se", "4c", 0, 0.9397, 0.25], ["Se", "8f", 0, 0.3751, 0.5549]], "relaxed_in": "r²SCAN+rVV10", "starting_structure": "a calculated one, made by putting other elements into a structure from the Materials Project or the Crystallography Open Database and relaxing it with the learned potential PET-OMat"}, "ground_state": {"method": "r²SCAN+rVV10", "program": "dft", "energy_above_hull_meV_per_atom": 0, "magnetic_order": "none"}, "run_times": {"this_property": ["r²SCAN+rVV10 single point with band energies, 6 runs (12 atoms, 24 k-points): from 19 s (bands at 34 k-points) to 63 s (bands at 320 k-points) on 16 vCPUs (Intel Xeon), summing to 3.5 min.", "BoltzTraP2, band interpolation and Boltzmann transport (12 atoms, 7 bands, 589 irreducible k-points): 20 s on 4 vCPUs (AMD EPYC).", "Together these used 57 vCPU-minutes."]}}